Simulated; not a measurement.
{"formula": "NiCr2O6", "space_group": "P-1", "property": "relaxed structure and formation energy", "method": {"name": "r²SCAN+U (U = 2.4 eV on Ni and 1 eV on Cr)", "program": "dft", "known_error": "On oxides and halides with a U in our tests, it missed measured formation enthalpies by 0.03 eV per atom and volumes by 1% on average. Its competing phases and elements may have used any of our builds. Put on one zero, their energies agreed within 0.13 meV per atom in nine of ten, but about one magnetic run in fifty ended in another state."}, "notes": ["The hull is built from a list of measured and predicted phases of these elements, in the same method. Most of those were relaxed by a learned potential and then loosely by DFT, which in a few left the potential's cell as it was.", "The energies of the metals with a U, and of O₂, F₂ and Cl₂, each have a shift that is fitted to measured formation enthalpies.", "A label such as Ni1 counts that element's sites, in the structure's order.", "The formation energy is relative to Ni's fitted energy, Cr's fitted energy and O₂'s fitted energy.", "Our list of phases has no other structure of this formula, so none was compared.", "Its gap is called direct or indirect in the zone of the magnetic cell, which is twice as large as the crystal's primitive cell and folds its bands.", "In our tests on oxides, the gap in r²SCAN with a U missed measured ones by 0.5 eV on average, and was about as often too wide as too narrow.", "r²SCAN+U can choose the wrong magnetic order, or give one to a crystal that really has none."], "caution": "Some of these results are doubtful; see the notes after them.", "structure": {"cell": {"a": 5.022, "b": 7.146, "c": 9.088, "alpha": 102.76, "beta": 90.58, "gamma": 98.18}, "sites": [["Ni", "1a", 0, 0, 0], ["Ni", "2i", 0.0502, 0.9748, 0.6603], ["Cr", "2i", 0.153, 0.432, 0.2378], ["Cr", "2i", 0.4791, 0.294, 0.5215], ["Cr", "2i", 0.5015, 0.2907, 0.9088], ["O", "2i", 0.1215, 0.1799, 0.1997], ["O", "2i", 0.172, 0.1529, 0.5297], ["O", "2i", 0.1383, 0.5137, 0.7582], ["O", "2i", 0.204, 0.1367, 0.8534], ["O", "2i", 0.3054, 0.4533, 0.4256], ["O", "2i", 0.3205, 0.4438, 0.0623], ["O", "2i", 0.3039, 0.8281, 0.0238], ["O", "2i", 0.3551, 0.8311, 0.6002], ["O", "2i", 0.3872, 0.7015, 0.2857]], "relaxed_in": "r²SCAN+U (U = 2.4 eV on Ni and 1 eV on Cr)", "before_relaxation": {"source": "a guess, made by putting other elements into another crystal's structure, and relaxing or resizing it with learned potentials", "space_group": "P-1", "cell": {"a": 4.879, "b": 6.983, "c": 8.994, "alpha": 102.3, "beta": 90.28, "gamma": 93}, "sites": [["Ni", "1a", 0, 0, 0], ["Ni", "2i", 0.0418, 0.9798, 0.6611], ["Cr", "2i", 0.1342, 0.4358, 0.2405], ["Cr", "2i", 0.4679, 0.2919, 0.526], ["Cr", "2i", 0.4922, 0.2872, 0.9041], ["O", "2i", 0.1088, 0.1775, 0.205], ["O", "2i", 0.1572, 0.1482, 0.5285], ["O", "2i", 0.1759, 0.4996, 0.7504], ["O", "2i", 0.1955, 0.1332, 0.8527], ["O", "2i", 0.2952, 0.467, 0.4272], ["O", "2i", 0.3097, 0.4541, 0.0661], ["O", "2i", 0.3103, 0.836, 0.0133], ["O", "2i", 0.3636, 0.8319, 0.6117], ["O", "2i", 0.3669, 0.731, 0.29]]}}, "values": {"formation_energy_eV_per_atom": -1.627, "energy_above_hull_meV_per_atom": 108, "band_gap_eV": 1.36, "gap_is_direct": false, "least_direct_gap_eV": 1.44, "density_g_per_cm3": 4.1, "volume_Å3_per_atom": 11.65, "magnetic_order": "antiferromagnetic", "kind_of_order_is_decided_in_this_method": true, "net_moment_μB_per_formula_unit": 0.0, "dimensions_of_bonding": 3, "is_polar": false, "nearest_neighbours_Å": {"Cr–O": 1.56, "Ni–O": 1.96}, "neighbours": {"Ni1": "6 O (2 at 2.01, 2 at 2.02 and 2 at 2.13 Å) [NiO₆ octahedron, angles 78 to 102°]", "Ni2": "5 O at 1.96 to 2.01 Å [NiO₅ square pyramid]", "Cr1": "5 O (4 at 1.56 to 1.83 and 1 at 2.06 Å) [distorted CrO₅ square pyramid]", "Cr2 and Cr3": "5 O at 1.58 to 1.94 Å [CrO₅ square pyramid]", "O1, O2 and O4": "1 Cr at 1.72 to 1.74 Å and 2 Ni at 1.96 to 2.02 Å", "O3": "1 Cr at 1.56 Å", "O5 and O6": "3 Cr at 1.82 to 1.94 Å", "O7 and O8": "1 Cr at 1.58 Å and 1 Ni at 1.98 to 2.13 Å (Cr–O–Ni 152 to 163°)", "O9": "3 Cr (1 at 1.86, 1 at 1.87 and 1 at 2.06 Å)"}, "shortest_distances_of_other_pairs_Å": {"Cr–Cr": 2.99, "Ni–Ni": 3.06, "Ni–Cr": 3.25}, "lowest_mixture_of_other_formulas": [{"formula": "NiCrO4", "space_group": "Cmcm", "share_of_atoms": 0.667, "formation_energy_eV_per_atom": -1.564, "structure_is_from": "the Materials Project"}, {"formula": "CrO2", "space_group": "P4_2/mnm", "share_of_atoms": 0.333, "formation_energy_eV_per_atom": -2.077, "structure_is_from": "the Materials Project"}], "energy_above_that_mixture_meV_per_atom": 108}, "notes_on_the_results": {"notes": ["DFT reaches this structure both by itself and after a learned potential has taken the relaxation's first steps. No distortion of lower symmetry was looked for, except any that an order of spins or orbitals brings, so the crystal may be unstable against one.", "Through its 6 O, Ni1 shares edges with 2 Ni, and corners with 6 Cr. Through its 5 O, Ni2 shares edges with 2 Ni, and corners with 5 Cr. Through its 5 O, Cr1 shares edges with 2 Cr, and corners with 2 Ni and 2 Cr (Cr–O–Cr 136 to 141°). Through their 5 O, Cr2 and Cr3 each share edges with 2 Cr, and corners with 3 Ni and 2 Cr (Cr–O–Cr 136 to 142°).", "Occupations of the d shells' natural orbitals, out of 1 for each spin, with U = 1 eV on Cr and 2.4 eV on Ni: Ni1, majority 0.99 × 3, 0.98 × 2 and minority 0.99 × 3, 0.19, 0.11; Ni2, majority 0.99 × 3, 0.98, 0.97 and minority 0.99 × 3, 0.21, 0.11; Cr1, majority 0.95, 0.46, 0.45, 0.43, 0.37 and minority 0.40, 0.37, 0.35, 0.32, 0.19; Cr2, majority 0.96, 0.46, 0.44 × 2, 0.38 and minority 0.38, 0.37, 0.33, 0.31, 0.20. Other sites are left out.", "The electrons with a U may settle in several states, and this is the lowest that a search found in this cell."]}, "run_times": {"relaxation_and_ground_state": ["The learned potential PET-OMat, first guess at the structure, which DFT may not use (27 atoms): 12 s on 4 vCPUs (AMD EPYC).", "r²SCAN+U single point, 90 runs: from 10 s (27 atoms, 72 k-points, light settings) to 1.9 min (54 atoms, 80 k-points, spin-polarised) on 16 vCPUs, summing to 43 min.", "r²SCAN+U search for the lowest filling of the orbitals, 2 runs (27 atoms, 12 k-points, spin-polarised, light settings): 5.5 to 6.1 min each on 4 vCPUs (AMD EPYC).", "r²SCAN+U search for the lowest filling of the orbitals (54 atoms, 8 k-points, spin-polarised, light settings): 45 s on 16 vCPUs (AMD EPYC).", "r²SCAN+U relaxation, 7 runs (spin-polarised): from 17 s (27 atoms, 36 k-points, 2 steps) to 2.5 min (54 atoms, 20 k-points, 7 steps) on 16 vCPUs, summing to 6.5 min.", "r²SCAN+U single point with band energies, 3 runs (54 atoms, 80 k-points, spin-polarised): from 1.8 min (bands at 30 k-points) to 3.1 min (bands at 98 k-points) on 16 vCPUs (AMD EPYC), summing to 7.0 min.", "Together these used 16 vCPU-hours."]}}